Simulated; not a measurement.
{"formula": "Rb4BrCl3", "space_group": "Cmmm", "property": "band gap", "method": {"name": "HSE06, without phonons or spin–orbit coupling, but for the values that name the coupling", "program": "dft"}, "notes": ["The change that spin–orbit coupling makes to the gap is from HSE06 made self-consistent with it."], "structure": {"cell": {"a": 9.37, "b": 13.247, "c": 4.683}, "sites": [["Rb", "4g", 0.2418, 0, 0], ["Rb", "4j", 0, 0.246, 0.5], ["Br", "2c", 0.5, 0, 0.5], ["Cl", "2d", 0, 0, 0.5], ["Cl", "4e", 0.25, 0.25, 0]], "relaxed_in": "r²SCAN+rVV10", "starting_structure": "a calculated one from the Alexandria database"}, "values": {"band_gap_eV": 5.89, "gap_type": "direct", "valence_top_at": "Γ", "conduction_bottom_at": "Γ", "least_direct_gap_eV": 5.89, "band_gap_with_spin_orbit_eV": 5.77, "least_direct_gap_with_spin_orbit_eV": 5.77}, "ground_state": {"method": "r²SCAN+rVV10", "program": "dft", "energy_above_hull_meV_per_atom": 8, "band_gap_eV": 5.17, "magnetic_order": "none"}, "notes_on_the_results": {"on_the_method": {"known_error": "In our tests on ten ionic halides to which it gave 4 to 6 eV, HSE06 was 1.1 to 2.6 eV narrower than the measured band gap."}}, "run_times": {"this_property": ["HSE06 single point with band energies (8 atoms, 16 k-points, bands at 1 k-point): 5 s on 16 vCPUs (Intel Xeon).", "r²SCAN+SOC single point with band energies (8 atoms, 24 k-points, with a search for the band edges over many further k-points): 10 s on 16 vCPUs (Intel Xeon).", "HSE06+SOC single point (8 atoms, 16 k-points): 34 s on 16 vCPUs (Intel Xeon).", "r²SCAN single point, 2 runs (8 atoms): 7 s (128 k-points) and 9 s (32 k-points) on 4 vCPUs (Intel Xeon).", "r²SCAN single point with band energies, 2 runs (8 atoms, 32 k-points): 6 s (bands at 5 k-points) and 19 s (bands at 79 k-points) on 4 vCPUs (Intel Xeon).", "Together these used 16 vCPU-minutes."]}}